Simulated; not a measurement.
{"formula": "BaCO3", "space_group": "Pnma", "property": "relaxed structure and ground state", "method": {"name": "r²SCAN", "program": "ABINIT 10.8.3", "in_general": "The crystal is relaxed with density functional theory in ABINIT, a plane-wave PAW code, using r²SCAN, a meta-GGA functional, with spin. DFT starts from a learned potential's guess (PET-MAD or PET-OMat) where that lies near the starting structure, and from the starting structure too where the guess goes far. A few collinear magnetic orders are tried wherever a moment survives, and the relaxation keeps the starting symmetry unless such an order lowers it. All this is at 0 K, for perfectly ordered crystals, without zero-point energy, spin–orbit coupling, a Hubbard U or long-range dispersion forces. ABINIT's PAW files are the JTH set, which was made with PBE.", "caveats": ["With this program's PAW files, the formation energies of some oxides, nitrides and fluorides lay 0.04 to 0.07 eV per atom from another program's in tests."]}, "structure": {"cell": {"a": 6.45, "b": 5.346, "c": 8.981}, "sites": [["Ba", "4c", 0.2464, 0.25, 0.0839], ["C", "4c", 0.0789, 0.25, 0.7445], ["O", "4c", 0.0862, 0.25, 0.601], ["O", "8d", 0.0791, 0.041, 0.8163]], "relaxed_in": "r²SCAN", "starting_structure": "a measured one from the Crystallography Open Database", "before_relaxation": {"space_group": "Pnma", "cell": {"a": 6.434, "b": 5.315, "c": 8.904}, "sites": [["Ba", "4c", 0.2456, 0.25, 0.0836], ["C", "4c", 0.0783, 0.25, 0.7444], ["O", "4c", 0.0894, 0.25, 0.5989], ["O", "8d", 0.082, 0.0399, 0.8168]]}}, "values": {"volume_Å3_per_atom": 15.49, "density_g_per_cm3": 4.23, "formation_energy_eV_per_atom": -2.428, "band_gap_eV": 4.95, "least_direct_gap_eV": 4.95, "magnetic_order": "none"}, "measured": ["Measured at an unlisted temperature: a = 6.434 Å, b = 5.315 Å and c = 8.904 Å (Antao and Hassan, The Canadian Mineralogist, 2009; COD 9013804). The relaxed volume is 1.7% larger. In the measured cell, the relaxed fractional coordinates put every atom within 0.03 Å of its measured place."], "notes_on_the_results": {"notes": ["Relaxed BaCO₃: space group Pnma, 20 atoms in the primitive cell, 15.49 Å³ per atom, 4.23 g/cm³", "Neighbours: Ba has 9 O at 2.75 to 2.89 Å. C has 3 O at 1.29 Å. O1 has 1 C at 1.29 Å and 3 Ba (1 at 2.75 and 2 at 2.89 Å). O2 has 1 C at 1.29 Å and 3 Ba (1 at 2.76, 1 at 2.84 and 1 at 2.86 Å).", "Formation energy: −2.428 eV per atom, from bcc Ba (space group Im-3m), graphite (space group P6_3/mmc) and O₂ molecules.", "Magnetism: no moments survive from a start with parallel spins.", "Band gap (r²SCAN): 4.95 eV, direct, at Γ. The valence bands are as high at a point near k = (0.27, 0, 0), to within 0.01 eV. Here k is in the reciprocal axes of the conventional cell."]}, "run_times": {"this_calculation": ["ABINIT, r²SCAN single point, 2 runs (20 atoms): 3.8 min (18 k-points, spin-polarised, light settings) and 4.5 min (72 k-points) on 16 vCPUs (Intel Xeon).", "The learned potential PET-OMat, finite-difference Hessian to precondition DFT's relaxation (20 atoms): 12 s on 4 vCPUs (AMD EPYC).", "ABINIT, r²SCAN relaxation (20 atoms, 18 k-points, 5 steps): 14 min on 16 vCPUs (Intel Xeon).", "ABINIT, r²SCAN single point with band energies (20 atoms, 36 k-points, bands at 84 k-points): 6.2 min on 16 vCPUs (Intel Xeon).", "Together these used 7.7 vCPU-hours."]}}